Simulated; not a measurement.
{"formula": "LaMnCuP2", "space_group": "I-4m2", "property": "magnetocrystalline anisotropy and orbital moments", "method": {"name": "r²SCAN with spin–orbit coupling, in the projected form, by second variation, summed by tetrahedra", "program": "dft", "known_error": "On 20 ferromagnetic metals in our tests, given their measured structures and orders, it had the measured easy direction for 16 and the anisotropy constant within a factor of two for 10, but another order can reverse its sign. r²SCAN has no unique form for spins that can tilt. On 60 random magnets with small cells, in the DFT code but with smearing, older PAW data and coarser k-meshes, the spin–orbit part in its multicollinear form, which we trust less, differed from the projected form's by a median of 21%, and had the other sign for 6. In the projected form, second variation came within 10% of self-consistent runs for 56 of the 58 of those that had both."}, "notes": ["In the calculated order, spins are opposed in all of the Mn–Mn pairs at 3.87 Å and in none at 5.48 Å. The real crystal's pattern can be another.", "The anisotropy is for 0 K, and includes the dipolar energy. We haven't tested the orbital moments against measurements.", "The remaining notes are on the crystal's structure and ground state.", "r²SCAN can give a metal moments that are too large, or that the real one lacks, and can choose the wrong order."], "structure": {"cell": {"a": 3.873, "c": 11.967}, "sites": [["La", "2a", 0, 0, 0], ["Mn", "2c", 0, 0.5, 0.25], ["Cu", "2d", 0, 0.5, 0.75], ["P", "4e", 0, 0, 0.3657]], "relaxed_in": "r²SCAN", "starting_structure": "a calculated one from the Alexandria database"}, "values": {"anisotropy_constant_MJ_per_m3": 0.073, "anisotropy_energy_meV_per_magnetic_atom": 0.041, "easy_axis": "[1 −1 0]", "hard_axis": "c", "direction_is_clear_of_the_k_point_error": true, "orbital_moments_μB": {"spins along [1 −1 0]": {"Mn": 0.012}, "spins along [110]": {"Mn": 0.012}}}, "ground_state": {"method": "r²SCAN", "program": "dft", "energy_above_hull_meV_per_atom": 0, "magnetic_order": "antiferromagnetic"}, "notes_on_the_results": {"notes": ["Spin–orbit coupling is added to the collinear state by second variation. In r²SCAN the spin moments within atomic spheres are Mn ±3.46 μB.", "The easiest direction is [1 −1 0]. Spins along [110] cost 0.041 meV per magnetic atom more, and along c, the hardest, 0.175. The barrier between the first two is K = 0.073 MJ/m³, to within about 0.005 from the k-points and how they are summed. The order has less symmetry than the crystal, and this is for the domain whose spins are reversed by the shortest step along [1 −1 1] and kept by that along [111].", "In meV per magnetic atom, the energy along [110] less that along [1 −1 0] is made of +0.0392 from spin–orbit coupling in second variation with smearing, +0.0025 from removing the smearing and −0.0006 from the dipolar fields between the atoms (without a sample's shape). Half the change in each element's spin–orbit energy is La +0.0171, Mn +0.0222, Cu +0.0035, P −0.0032. That splits what two elements cause together equally between them, and would add up to the first part if second order were exact.", "Orbital moments are means over a site's atoms, projected on orthogonalised (Löwdin) atomic orbitals, in second variation, and positive where parallel to the atom's spin.", "The dipolar part is summed over the spin density of the run without spin–orbit coupling. It leaves out each atom's field on itself, taking an atom to be all the points that lie nearest to it. With touching spheres as the atoms, it would be +0.000 meV per magnetic atom, in place of −0.001.", "In its projected form, r²SCAN sees the spin density only along the direction that is being tested, so a tilt of the spins away from that direction has no exchange field.", "The finest k-mesh has 2,400 points. The directions' energies are summed on it by tetrahedra, which have no smearing but converge more slowly with the k-mesh. The density, the spin and orbital moments and the elements' shares have a Gaussian smearing of 0.1 eV. The PAW data and the cutoff, of 528 eV, are the defaults of the DFT code."]}, "run_times": {"this_property": ["r²SCAN single point (10 atoms, 300 k-points, spin-polarised): 67 s on 4 vCPUs (Intel Xeon).", "NumPy and SciPy, dipolar sum over the spin density: 7 s on 4 vCPUs (Intel Xeon).", "r²SCAN single point with force-theorem magnetic anisotropy, continued from the converged state (10 atoms, 300 k-points, 2,400-point k-mesh for the non-self-consistent bands, spin-polarised): 14 min on 4 vCPUs (Intel Xeon).", "Together these used 63 vCPU-minutes."]}}